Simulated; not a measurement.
{"formula": "YCuO2", "space_group": "P6_3/mmc", "property": "vacancy", "of": {"defect": "O vacancy", "charge": 0}, "method": {"name": "r²SCAN supercell, relaxed in a fixed cell", "program": "dft", "known_error": "In 25 pure metals the vacancy's energy was 0.3 eV from the measured one on average and up to 1.1 eV off, and O's in twelve oxides 0.8 eV and up to 1.9; no alloy or metallic compound was checked, and of magnetic compounds only two oxides, whose O vacancies were 0.3 and 0.9 eV too high."}, "notes": ["It is in a supercell of 72 atoms that repeats every 10.6 Å.", "In the compound the chemical potential of O is at most its element's, and wherever it is lower, the vacancy costs less by as much.", "Only the neutral defect was calculated, though in a crystal with a gap a charged one may cost less.", "The remaining notes are on the crystal's structure and ground state.", "r²SCAN binds monovalent Cu in oxides too weakly against divalent Cu and the metal, by about 0.1 eV for each Cu atom in our test against measurement. So it makes Cu₂O unstable against CuO and Cu, though the real one is stable.", "r²SCAN puts Cu's and Ag's filled d levels too high, so such a compound's gap is typically 0.8 to 1.5 eV too narrow, and can close."], "values": {"formation_energy_with_its_atom_put_in_its_element_eV": 5.6, "the_same_with_no_atom_moved_eV": 6.02, "element_as": "O₂ molecules", "change_of_net_moment_muB": 0.0}, "structure": {"cell": {"a": 3.533, "c": 11.329}, "sites": [["Y", "2a", 0, 0, 0], ["Cu", "2c", "1/3", "2/3", 0.25], ["O", "4f", "1/3", "2/3", 0.0904]], "relaxed_in": "r²SCAN", "starting_structure": "a calculated one from the Materials Project"}, "ground_state": {"method": "r²SCAN", "program": "dft", "energy_above_hull_meV_per_atom": 20, "magnetic_order": "none"}, "notes_on_the_results": {"notes": ["Relaxing moves the nearest atom, Cu, by 0.31 Å inwards.", "The crystal's gap in r²SCAN is 2.96 eV, and the vacancy leaves 2.0 electrons in it, about 0.5 eV above the valence band. Further filled levels lie up to about 0.1 eV above the valence band.", "A learned potential (PET-OMat) gave DFT its first guess, and found no other low minimum by pushing the atoms around this vacancy. From the undistorted crystal, DFT reached the same energy."]}, "run_times": {"this_property": ["The learned potential PET-OMat, relaxations of a supercell with a vacancy (71 atoms, 1 defect position): 56 s on 16 vCPUs (AMD EPYC).", "r²SCAN relaxation in a fixed cell, 3 runs (2×2×2 k-mesh): from 22 s to 34 s (both of those: 71 atoms, 6 steps) on 16 vCPUs (AMD EPYC), summing to 79 s.", "r²SCAN single point, 5 runs (71 atoms): from 32 s (2×2×2 k-mesh, spin-polarised) to 47 s (3×3×3 k-mesh) on 16 vCPUs (AMD EPYC), summing to 3.0 min.", "r²SCAN single point, 3 runs: from 6 s (8 atoms, 72 k-points) to 43 s (71 atoms, 2×2×2 k-mesh) on 4 vCPUs (AMD EPYC), summing to 57 s.", "Together these used 88 vCPU-minutes.", "Its runs, timed or not, include those on the perfect crystal, but not any shared ones behind its element's energy."]}}